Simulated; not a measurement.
{"formula": "AgInTe2", "space_group": "I-42d", "property": "Seebeck coefficient against doping and temperature", "of": {"carriers": "holes"}, "method": {"name": "Boltzmann equation at a constant relaxation time, on HSE06's bands with spin–orbit coupling, as our own script fitted them to its levels and r²SCAN's", "program": "The DFT code and BoltzTraP2 26.3.1", "known_error": "In our tests on 16 doped crystals with gaps under 1 eV in r²SCAN, it missed 66 measured coefficients by 20 μV/K in the median, and nine in ten by under 70."}, "notes": ["BoltzTraP2 interpolated the bands from 111 k-points that symmetry leaves distinct, and misses further points near the edges by about 1 meV.", "Each mass is that of one parabolic band with as many holes and the same conductivity or Seebeck coefficient. Those are of the holes alone, and count the undoped crystal's own among them.", "The values without an axis are for grains of all orientations side by side.", "While one sign of carrier conducts, the coefficient depends on how the relaxation time changes with energy, and not on its length. The second set of values has scattering in proportion to the density of states, which in doped crystals missed measurements by more, nearly always falling short, and sometimes had the wrong sign.", "The highest power factor is sought among the dopings of 10¹⁷ to 10²¹ per cm³ that give the coefficient the carriers' own sign, and leave the Fermi level within 0.5 eV of the gap.", "Doping only moves the Fermi level in the static crystal's bands, which is crude at 10²¹ per cm³. Phonon drag and polarons are left out, and whether the crystal can be so doped or so heated isn't calculated.", "The remaining notes are on the crystal's structure and ground state.", "r²SCAN+rVV10 puts Cu's and Ag's filled d levels too high, so such a compound's gap is typically 0.6 to 1.1 eV too narrow, and can close.", "With spin–orbit coupling a gap in r²SCAN+rVV10 is usually too narrow, so it needn't be nearer the real one than the gap without."], "caution": "Some of these results are doubtful; see the notes after them.", "structure": {"cell": {"a": 6.481, "c": 12.74}, "sites": [["Ag", "4a", 0, 0, 0], ["In", "4b", 0, 0, 0.5], ["Te", "8d", 0.2459, 0.25, 0.125]], "relaxed_in": "r²SCAN+rVV10", "starting_structure": "a measured one from the Crystallography Open Database"}, "values": {"net_doping_per_cm3": [1e+18, 1e+19, 1e+20, 1e+21], "seebeck_coefficient_microvolt_per_K": {"300 K": [418, 238, 95, 27], "600 K": [537, 342, 165, 56], "900 K": [540, 403, 217, 82]}, "seebeck_coefficient_with_scattering_by_density_of_states_microvolt_per_K": {"300 K": [299, 139, 54, 1], "600 K": [439, 252, 103, 9], "900 K": [-43, 308, 144, 21]}, "seebeck_coefficient_by_axis_microvolt_per_K": {"a": {"300 K": [436, 250, 95, 26], "600 K": [542, 346, 166, 54], "900 K": [540, 404, 216, 78]}, "c": {"300 K": [390, 218, 95, 29], "600 K": [528, 334, 165, 61], "900 K": [538, 402, 219, 91]}}, "conductivity_over_relaxation_time_1e18_per_ohm_m_s": {"300 K": [0.063, 0.6, 5.5, 40], "600 K": [0.056, 0.55, 5.3, 40], "900 K": [0.054, 0.51, 4.9, 38]}, "conductivity_over_relaxation_time_by_axis_1e18_per_ohm_m_s": {"a": {"300 K": [0.057, 0.57, 5.6, 40], "600 K": [0.055, 0.55, 5.3, 39], "900 K": [0.054, 0.51, 4.9, 37]}, "c": {"300 K": [0.075, 0.66, 5.5, 41], "600 K": [0.058, 0.57, 5.2, 40], "900 K": [0.055, 0.52, 4.9, 40]}}, "undoped_seebeck_coefficient_microvolt_per_K": {"600 K": -444, "900 K": -287}, "undoped_seebeck_coefficient_with_scattering_by_density_of_states_microvolt_per_K": {"600 K": -664, "900 K": -441}, "undoped_seebeck_coefficient_by_axis_microvolt_per_K": {"a": {"600 K": -447, "900 K": -289}, "c": {"600 K": -438, "900 K": -285}}, "undoped_conductivity_over_relaxation_time_1e18_per_ohm_m_s": {"600 K": 0.0012, "900 K": 0.029}, "undoped_conductivity_over_relaxation_time_by_axis_1e18_per_ohm_m_s": {"a": {"600 K": 0.0012, "900 K": 0.029}, "c": {"600 K": 0.0013, "900 K": 0.029}}, "undoped_carriers_of_each_sign_per_cm3": {"600 K": 3800000000000000.0, "900 K": 1e+17}, "fermi_level_below_the_valence_band_top_eV": {"300 K": [-0.05, 0.02, 0.13, 0.42], "600 K": [-0.17, -0.05, 0.1, 0.41], "900 K": [-0.32, -0.14, 0.06, 0.39]}, "conductivity_mass_in_electron_masses": {"300 K": [0.45, 0.47, 0.51, 0.7], "600 K": [0.5, 0.51, 0.54, 0.71], "900 K": [0.55, 0.55, 0.57, 0.74]}, "seebeck_mass_in_electron_masses": {"300 K": [0.56, 0.62, 0.73, 0.91], "600 K": [0.7, 0.71, 0.76, 0.95], "900 K": [0.77, 0.77, 0.8, 0.96]}, "highest_power_factor_over_relaxation_time_1e10_W_per_m_K2_s": {"300 K": 5.2, "600 K": 15, "900 K": 28}, "doping_at_that_power_factor_per_cm3": {"300 K": 7e+19, "600 K": 2e+20, "900 K": 4e+20}, "seebeck_coefficient_at_that_power_factor_microvolt_per_K": {"300 K": 118, "600 K": 124, "900 K": 128}, "gap_of_these_bands_eV": 0.79}, "ground_state": {"method": "r²SCAN+rVV10", "program": "dft", "energy_above_hull_meV_per_atom": 0, "magnetic_order": "none"}, "notes_on_the_results": {"notes": ["The bands are r²SCAN's, corrected by a fit to HSE06's own levels at 35 k-points. Near the edges the fit misses a point that is left out of it by about 2 meV, on average.", "The bands have a gap of 0.79 eV, against a gap of 0.40 eV in r²SCAN with spin–orbit coupling.", "Within 0.3 eV of their top, the valence bands have maxima at Γ (one valley) and at Γ (one valley, 0.06 eV lower).", "The undoped crystal's own electrons and holes change the coefficient by 10 μV/K or more up to 10¹⁸ per cm³ at 900 K, and the second set's often at heavier doping and lower temperature too. Those values hang on the gap, and on giving electrons and holes the same relaxation time.", "The undoped values hang on the gap, and the coefficient above all on the assumption that electrons and holes have the same relaxation time. At 600 K they hold only for a perfect crystal, since a real one's defects can outnumber so few carriers. At 300 K the gap is too wide for the sums to give them."]}, "run_times": {"this_property": ["r²SCAN single point, 2 runs (8 atoms): 4 s (32 k-points) and 7 s (147 k-points) on 4 vCPUs (AMD EPYC).", "r²SCAN single point with band energies, 2 runs (8 atoms, 5×5×5 k-mesh): 19 s (bands at 3 k-points) and 52 s (bands at 61 k-points) on 4 vCPUs (Intel Xeon).", "r²SCAN+SOC single point with band energies, 4 runs (8 atoms, 75 k-points): from 21 s (bands at 20 k-points) to 84 s (bands at 60 k-points) on 16 vCPUs, summing to 2.9 min.", "r²SCAN+SOC single point with band energies (8 atoms, 75 k-points, bands at 5 k-points): 53 s on 4 vCPUs (AMD EPYC).", "Gaussian-process model of a hybrid's correction to the bands, 3 runs: 1 to 2 s each on 4 vCPUs (Intel Xeon), summing to 4 s.", "HSE06+SOC single point with band energies, 2 runs (8 atoms, 16 k-points, light settings): 12 min (bands at 12 k-points) and 16 min (bands at 18 k-points) on 16 vCPUs (AMD EPYC).", "BoltzTraP2, band interpolation and Boltzmann transport (8 atoms, 10 bands, 111 irreducible k-points): 6 s on 4 vCPUs (Intel Xeon).", "BoltzTraP2, band interpolation and search for valleys (8 atoms, 10 bands, 111 irreducible k-points): 7 s on 4 vCPUs (Intel Xeon).", "Together these used 8.5 vCPU-hours."]}}